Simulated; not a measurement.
{"formula": "Mg2Rh5CuSi2", "space_group": "P4/mbm", "property": "orbital make-up of the electronic states", "method": {"name": "r²SCAN, with Löwdin's projections of the states", "program": "our DFT code", "known_error": "In our tests on 61 crystals, our DFT code and VASP agreed within 0.05 eV on a centre and 1 point on a share nine times in ten, but another choice of orbitals often changes a share by 10 to 60% of itself, and typically moves a centre by 0.1 eV, or by 0.3 for an early metal's d and 0.7 for a metal's p."}, "notes": ["Our DFT code projects the states on free atoms' orbitals, made orthogonal by Löwdin's method, and our own script averages over energy, so counts and shares are approximate.", "A shell's centre is the mean energy of the middle 80% of its filled states, over all its element's atoms, and its marks are the means around their 10% and 90% points. Its count includes its share of the bonds, so a formally empty shell has one too.", "Energies are from the Fermi level, and states are counted down to −12 eV, or −17 for Si 3p. A shell may have gaps between its marks, so its centre is a mean and needn't be a level. Weight in a distant band can pull a mark far out, and the centre too.", "Densities of states are of both spins, and are converged to about 5%, except beside narrow peaks and in dips. Those at the Fermi level are averaged over about 0.1 eV, so beside a steep edge they take in its tail.", "The rest of the states lies in shells that aren't named, such as most elements' outer s, or in no orbital, as between the atoms. Most metals' empty p shells aren't projected on, so their neighbours' counts and shares take in part of that weight."], "structure": {"cell": {"a": 9.558, "c": 3.136}, "sites": [["Mg", "4g", 0.1706, 0.6706, 0], ["Rh", "2c", 0, 0.5, 0.5], ["Rh", "8j", 0.0713, 0.2021, 0.5], ["Cu", "2a", 0, 0, 0], ["Si", "4g", 0.3671, 0.8671, 0]], "relaxed_in": "r²SCAN", "starting_structure": "a calculated one from the Alexandria database"}, "values": {"filled_shells": {"Rh 4d": {"electrons_per_atom": 8.6, "centre_eV": -2.69, "lower_mark_eV": -5.1, "upper_mark_eV": -0.9}, "Cu 3d": {"electrons_per_atom": 9.7, "centre_eV": -2.24, "lower_mark_eV": -3.7, "upper_mark_eV": -0.9}, "Si 3p": {"electrons_per_atom": 2.8, "centre_eV": -4.73, "lower_mark_eV": -6.5, "upper_mark_eV": -1.6}}, "states_at_the_fermi_level_per_eV_per_atom": 0.4, "mean_states_per_eV_per_atom_in_ranges_from_the_fermi_level": {"−1.5 to 0 eV": 1.0, "−0.3 to 0 eV": 0.42, "0 to 0.3 eV": 0.33, "0 to 1.5 eV": 0.33}, "shares_at_the_fermi_level_percent": {"Rh 4d": 64, "Si 3p": 12, "Cu 3d": 6, "the rest": 18}, "states_at_the_fermi_level_per_eV_per_atom_of_its_element": {"Rh 4d": 0.51, "Cu 3d": 0.25, "Si 3p": 0.24}}, "ground_state": {"method": "r²SCAN", "program": "our DFT code", "energy_above_hull_meV_per_atom": 67, "magnetic_order": "none"}, "notes_on_the_results": {"notes": ["Within 1.5 eV of the Fermi level the density of states, per eV and atom and averaged over about 0.1 eV, is highest (1.84) at the lower end of that range. Within 1.5 eV of the Fermi level it is lowest (0.24) at +0.60 eV."]}, "run_times": {"this_property": ["Our DFT code, r²SCAN single point with density of states (20 atoms, 176 k-points, 1,029-point k-mesh for the density of states): 65 s on 16 vCPUs (Intel Xeon)."]}}